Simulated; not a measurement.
{"formula": "K6PbO5", "space_group": "I4mm", "property": "orbital make-up of the electronic states", "method": {"name": "r²SCAN, with Löwdin's projections of the states", "program": "our DFT code", "known_error": "In our tests on 61 crystals, our DFT code and VASP agreed within 0.05 eV on a centre and 1 point on a share nine times in ten, but another choice of orbitals often changes a share by 10 to 60% of itself, and typically moves a centre by 0.1 eV, or by 0.3 for an early metal's d and 0.7 for a metal's p."}, "notes": ["Our DFT code projects the states on free atoms' orbitals, made orthogonal by Löwdin's method, and our own script averages over energy, so counts and shares are approximate.", "A shell's centre is the mean energy of the middle 80% of its filled states, over all its element's atoms, and its marks are the means around their 10% and 90% points. Its count includes its share of the bonds, so a formally empty shell has one too.", "What a shell has below the lowest energy that is counted, as in the 2s bands of N, O and F, is left out, so its count can be short.", "Energies are from the valence-band top, and states are counted down to −12 eV, or −17 for K 3p and Pb 6s. A shell may have gaps between its marks, so its centre is a mean and needn't be a level. Weight in a distant band can pull a mark far out, and the centre too.", "The shares of the highest filled and the lowest empty state are means over any states that are degenerate with them. Those within 0.3 eV can differ, since a flatter band nearby can outweigh that state.", "These states are calculated without spin–orbit coupling, which would split Pb 6p.", "The remaining notes are on the crystal's structure and ground state.", "The gap in r²SCAN is typically 20 to 30% too narrow, by our tests."], "caution": "Some of these results are doubtful; see the notes after them.", "values": {"filled_shells": {"K 3p": {"electrons_per_atom": 6.0, "centre_eV": -12.97, "lower_mark_eV": -13.6, "upper_mark_eV": -12.6}, "Pb 6s": {"electrons_per_atom": 1.2, "centre_eV": -6.6, "lower_mark_eV": -14.6, "upper_mark_eV": -6.0}, "Pb 6p": {"electrons_per_atom": 1.0, "centre_eV": -2.1, "lower_mark_eV": -2.2, "upper_mark_eV": -1.9}, "O 2p": {"electrons_per_atom": 5.2, "centre_eV": -0.8, "lower_mark_eV": -2.2, "upper_mark_eV": -0.2}}, "shares_within_0.3_eV_of_the_valence_band_top_percent": {"O 2p": 95, "the rest": 5}, "shares_within_0.3_eV_of_the_conduction_band_bottom_percent": {"O 2p": 36, "Pb 6s": 14, "the rest": 50}, "shares_of_the_highest_filled_state_percent": {"O 2p": 96, "the rest": 4}, "shares_of_the_lowest_empty_state_percent": {"O 2p": 31, "Pb 6s": 11, "the rest": 58}}, "structure": {"cell": {"a": 8.473, "c": 6.233}, "sites": [["K", "4b", 0, 0.5, 0], ["K", "8c", 0.1975, 0.1975, 0.122], ["Pb", "2a", 0, 0, 0.679], ["O", "2a", 0, 0, 0.3393], ["O", "8d", 0.2542, 0, 0.7685]], "relaxed_in": "r²SCAN", "starting_structure": "a calculated one from the Open Quantum Materials Database"}, "ground_state": {"method": "r²SCAN", "program": "our DFT code", "energy_above_hull_meV_per_atom": 38, "magnetic_order": "none"}, "notes_on_the_results": {"notes": ["The highest energy at which K 3p holds most of the states is −12.46 eV, and the next band begins 6.40 eV above that.", "The rest of the states lies in shells that aren't named, such as most elements' outer s, or in no orbital, as between the atoms. At the conduction-band bottom it is so large that the named shells are a poor description. Most metals' empty p shells aren't projected on, so their neighbours' counts and shares take in part of that weight.", "The remaining notes are on the crystal's structure and ground state.", "Another structure of this formula, one built by analogy with a form of Na₆PbO₅, in space group Cmcm, lies 8 meV per atom below the crystal."]}, "run_times": {"this_property": ["Our DFT code, r²SCAN single point with density of states (12 atoms, 5×5×5 k-mesh, 11×11×11 k-mesh for the density of states): 37 s on 16 vCPUs (Intel Xeon)."]}}